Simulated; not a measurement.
{"material": "amorphous Nb₀.₈Ta₀.₂O₂.₅ on 4H-SiC", "family": "amorphous insulators on GaN and silicon carbide", "design": {"channel": "4H-SiC", "host": "Nb", "guest": "Ta", "share": 0.2, "nitrogen": 0}, "what": "one cell of amorphous Nb₀.₈Ta₀.₂O₂.₅", "formula": "Nb24Ta6O75", "method": "Quenched from the melt with the learned potential PET-MAD, which also gave the vibrations, and relaxed with its cell in r²SCAN (our DFT code). The gap with vibrations is from one snapshot, so its difference from the gap at rest is noisy. A gap is at Γ. It passes over one filled level for every 20 anions, and up to as many empty ones that are spread over fewer than ten atoms. The number of empty levels that are passed over is 0 in r²SCAN, 0 in HSE06, and in dielectric-dependent PBE0 0 at rest and 1 in the snapshot. So those four gaps may not all end on the same level. With no empty level passed over in each, and the same filled ones, the gaps would be 3.57, 4.59, 5.29 and 4.89 eV. Our DFT code is version 0.2.0, and VASP is version 6.6.1, in our patched build r10. PET-MAD gives forces in two ways, as the gradient of its energy and by a quicker direct prediction, which needn't agree with it. This cell was quenched with the gradient, and the glasses in the method's own check against measurements with the direct forces. The optical permittivity is from r²SCAN in VASP.", "check_against_measurements": {"summary": "Barriers for holes were compared with 18 photoemission values from three groups, mostly of simple oxides on GaN. A change of insulator within one group's values was 0.63 eV off, against 1.03 eV for predicting no change, but among the metal oxides alone it was hardly better than predicting no change. Barriers for electrons failed the same check (1.6 eV off, no better than no change), and oxynitrides, the interface's own dipole and the other properties are unchecked.", "properties": {"barrier for holes": {"bar": "missed, with an error in a change of 0.63 eV, where 0.5 was allowed and predicting no change gives 1.03", "least_change_taken_as_resolved": "0.65 eV"}}, "failed": {"barrier for electrons": "an error in a change of 1.63 eV, against a bar of 0.50 and 1.60 for predicting no change"}}, "known_limit": "Against 12 measured cases on GaN and SiC, ten of this method's conduction edges were within about 0.8 eV, as often high as low. MgO's was about 3 eV too low, and that of an oxide of Al and Ti 1.5 eV too high. So a change in the barrier for electrons between insulators was no better than predicting none.", "caveats": ["By our own rule, a cell is partly crystallised if its cations' strongest Bragg peak is over half a perfect crystal's. Glassy ones have 0.15 to 0.4 of it, and some lie between.", "The hybrid's gaps of these glasses can miss those of real films by about 2 eV either way. Silica's is 9.9 eV against a measured 8.9 (Afanas'ev and Stesmans, 2000), and MgO's barriers on GaN are 2.3 eV for holes and 0.1 for electrons, against a measured 1.2 and 2.8 (Supardan and colleagues, 2019)."], "quench_ps": 13.8, "partly_crystallised": false, "density_g_cm3": 4.384, "optical_permittivity_zz": 4.112, "gap_ev": {"r2scan": 3.567, "hse06": 4.591, "dielectric_dependent_pbe0": 5.293, "dielectric_dependent_pbe0_with_vibrations": 4.965}, "cations": {"Nb": {"anions_around": 5.125, "median_bond_angstrom": 1.917}, "Ta": {"anions_around": 6.0, "median_bond_angstrom": 1.975}}, "largest_force_left_ev_angstrom": 0.05, "structure_from_learned_potential": {"lattice_angstrom": [[12.026, 0.0, 0.0], [0.0, 12.026, 0.0], [0.0, 0.0, 12.026]], "sites_fractional": [["O", 0.4824, 0.7114, 0.3511], ["Nb", 0.1933, 0.5813, 0.4019], ["Ta", 0.9013, 0.6143, 0.335], ["O", 0.179, 0.8769, 0.1033], ["Nb", 0.8951, 0.5426, 0.6434], ["Nb", 0.6235, 0.668, 0.4222], ["O", 0.8932, 0.7679, 0.3712], ["O", 0.2608, 0.3381, 0.2303], ["O", 0.8072, 0.288, 0.1372], ["O", 0.2274, 0.0558, 0.2372], ["O", 0.8401, 0.2586, 0.3953], ["O", 0.3802, 0.8679, 0.2044], ["O", 0.832, 0.9089, 0.5378], ["Ta", 0.8644, 0.9035, 0.9292], ["O", 0.68, 0.7789, 0.2812], ["O", 0.8619, 0.6631, 0.1702], ["Nb", 0.3528, 0.4257, 0.8451], ["Ta", 0.1863, 0.1998, 0.1911], ["Nb", 0.6886, 0.3035, 0.6981], ["Nb", 0.1211, 0.0785, 0.71], ["O", 0.4571, 0.9605, 0.7658], ["O", 0.485, 0.7318, 0.836], ["O", 0.1998, 0.9479, 0.6617], ["O", 0.4556, 0.0782, 0.1465], ["O", 0.5002, 0.0603, 0.9497], ["Nb", 0.5386, 0.5684, 0.051], ["Nb", 0.7691, 0.8319, 0.6512], ["O", 0.9912, 0.0722, 0.6298], ["O", 0.6268, 0.1585, 0.7585], ["O", 0.6132, 0.2343, 0.0132], ["O", 0.5928, 0.8781, 0.0872], ["O", 0.6557, 0.918, 0.7027], ["O", 0.5616, 0.5521, 0.5031], ["O", 0.3524, 0.7882, 0.6358], ["O", 0.4854, 0.5384, 0.2027], ["Nb", 0.2084, 0.8992, 0.2547], ["O", 0.5761, 0.3465, 0.6132], ["Nb", 0.8907, 0.6143, 0.0176], ["Ta", 0.4528, 0.2005, 0.0359], ["O", 0.4291, 0.6948, 0.0862], ["O", 0.4604, 0.3799, 0.3893], ["O", 0.0582, 0.8635, 0.5293], ["O", 0.163, 0.0132, 0.8647], ["Ta", 0.727, 0.338, 0.9957], ["Nb", 0.1872, 0.2875, 0.5057], ["O", 0.8261, 0.4829, 0.9831], ["O", 0.0522, 0.3588, 0.9557], ["O", 0.7145, 0.9688, 0.9049], ["O", 0.0204, 0.8478, 0.9434], ["Nb", 0.3841, 0.8229, 0.7925], ["O", 0.825, 0.8917, 0.0911], ["O", 0.1767, 0.6897, 0.512], ["O", 0.2411, 0.737, 0.289], ["O", 0.4155, 0.4737, 0.7099], ["O", 0.061, 0.1943, 0.8097], ["Nb", 0.8955, 0.3137, 0.2607], ["O", 0.7444, 0.5868, 0.3677], ["Nb", 0.5945, 0.023, 0.8195], ["Nb", 0.2289, 0.8378, 0.5516], ["O", 0.3017, 0.5472, 0.2809], ["O", 0.9287, 0.5627, 0.4937], ["O", 0.6595, 0.6678, 0.0505], ["Nb", 0.9096, 0.1763, 0.5207], ["O", 0.1534, 0.4411, 0.4535], ["O", 0.3304, 0.3329, 0.5493], ["O", 0.468, 0.314, 0.1499], ["O", 0.8523, 0.2577, 0.9272], ["O", 0.6774, 0.365, 0.8412], ["O", 0.0391, 0.266, 0.2448], ["O", 0.3534, 0.8971, 0.9621], ["Nb", 0.9578, 0.9016, 0.4278], ["O", 0.6356, 0.4481, 0.07], ["Nb", 0.4379, 0.4526, 0.551], ["O", 0.9301, 0.0467, 0.9376], ["O", 0.9322, 0.0587, 0.4139], ["O", 0.0616, 0.9015, 0.3025], ["O", 0.2293, 0.7783, 0.8408], ["O", 0.0213, 0.2787, 0.5391], ["O", 0.466, 0.5143, 0.929], ["O", 0.2665, 0.9067, 0.4235], ["O", 0.0127, 0.5178, 0.7452], ["O", 0.2945, 0.1996, 0.0734], ["O", 0.0821, 0.1637, 0.0719], ["Nb", 0.3847, 0.6894, 0.235], ["Nb", 0.1072, 0.4716, 0.8759], ["Nb", 0.9921, 0.1923, 0.9454], ["O", 0.7995, 0.4243, 0.6564], ["O", 0.2022, 0.1763, 0.6284], ["O", 0.2101, 0.3913, 0.7783], ["O", 0.1985, 0.2084, 0.3829], ["O", 0.8639, 0.8742, 0.7711], ["O", 0.6676, 0.7558, 0.5355], ["O", 0.7911, 0.202, 0.6158], ["Nb", 0.1706, 0.881, 0.9411], ["Nb", 0.7177, 0.7888, 0.1376], ["O", 0.3397, 0.5509, 0.4958], ["O", 0.9026, 0.4647, 0.2665], ["Nb", 0.4002, 0.4052, 0.2557], ["O", 0.4058, 0.291, 0.9034], ["Ta", 0.4512, 0.9381, 0.0799], ["O", 0.0607, 0.6082, 0.3211], ["O", 0.8335, 0.7333, 0.9414], ["O", 0.0355, 0.5922, 0.9696], ["O", 0.249, 0.5119, 0.9371], ["O", 0.8208, 0.6716, 0.6786]]}, "structure_after_r2scan": {"lattice_angstrom": [[12.126, 0.225, -0.268], [0.225, 12.124, 0.332], [-0.268, 0.332, 11.654]], "sites_fractional": [["O", 0.4954, 0.6761, 0.3308], ["Nb", 0.2042, 0.5879, 0.4045], ["Ta", 0.916, 0.6164, 0.3498], ["O", 0.1888, 0.8653, 0.1153], ["Nb", 0.8904, 0.5428, 0.6482], ["Nb", 0.6315, 0.6635, 0.4345], ["O", 0.9037, 0.7726, 0.3707], ["O", 0.2544, 0.3404, 0.2179], ["O", 0.7864, 0.3217, 0.1395], ["O", 0.2308, 0.0521, 0.2404], ["O", 0.8374, 0.2513, 0.3858], ["O", 0.3858, 0.8675, 0.226], ["O", 0.8295, 0.905, 0.5323], ["Ta", 0.8648, 0.9022, 0.935], ["O", 0.6822, 0.7715, 0.2953], ["O", 0.8559, 0.6586, 0.1804], ["Nb", 0.3441, 0.4286, 0.8364], ["Ta", 0.1853, 0.2, 0.1863], ["Nb", 0.7011, 0.2967, 0.68], ["Nb", 0.1317, 0.082, 0.7158], ["O", 0.4556, 0.9512, 0.7651], ["O", 0.5081, 0.7379, 0.877], ["O", 0.212, 0.9492, 0.6763], ["O", 0.46, 0.069, 0.1457], ["O", 0.502, 0.0707, 0.9375], ["Nb", 0.5181, 0.6055, 0.003], ["Nb", 0.7609, 0.8334, 0.6496], ["O", 0.0081, 0.0625, 0.6254], ["O", 0.6305, 0.1586, 0.746], ["O", 0.6084, 0.2438, 0.0117], ["O", 0.5987, 0.8842, 0.0917], ["O", 0.6508, 0.9251, 0.6959], ["O", 0.5672, 0.5483, 0.5163], ["O", 0.3518, 0.7723, 0.6666], ["O", 0.4492, 0.5454, 0.1424], ["Nb", 0.2164, 0.9007, 0.2734], ["O", 0.5909, 0.3322, 0.5765], ["Nb", 0.8847, 0.6087, 0.0273], ["Ta", 0.4516, 0.1969, 0.0325], ["O", 0.4318, 0.7363, 0.0788], ["O", 0.4632, 0.4005, 0.3635], ["O", 0.0607, 0.8543, 0.5531], ["O", 0.1566, 0.0165, 0.8778], ["Ta", 0.7116, 0.3499, 0.9832], ["Nb", 0.1966, 0.2873, 0.4948], ["O", 0.8156, 0.4882, 0.9822], ["O", 0.0449, 0.3467, 0.9582], ["O", 0.7137, 0.9695, 0.904], ["O", 0.021, 0.8426, 0.9485], ["Nb", 0.391, 0.8238, 0.816], ["O", 0.8272, 0.8817, 0.0965], ["O", 0.1858, 0.6862, 0.5218], ["O", 0.2548, 0.7358, 0.3101], ["O", 0.4237, 0.4411, 0.698], ["O", 0.0443, 0.1938, 0.7998], ["Nb", 0.893, 0.3232, 0.2572], ["O", 0.7654, 0.5921, 0.411], ["Nb", 0.5933, 0.0268, 0.814], ["Nb", 0.2279, 0.8308, 0.573], ["O", 0.2934, 0.5521, 0.2647], ["O", 0.961, 0.5688, 0.5102], ["O", 0.6521, 0.6684, 0.0689], ["Nb", 0.9204, 0.1721, 0.5148], ["O", 0.1634, 0.4406, 0.4475], ["O", 0.3439, 0.3205, 0.5241], ["O", 0.4628, 0.3113, 0.141], ["O", 0.8428, 0.2593, 0.9348], ["O", 0.6765, 0.3635, 0.8175], ["O", 0.0311, 0.2719, 0.2252], ["O", 0.3524, 0.9131, 0.9623], ["Nb", 0.9615, 0.8987, 0.438], ["O", 0.6034, 0.4736, 0.999], ["Nb", 0.4515, 0.4377, 0.5379], ["O", 0.9236, 0.0438, 0.937], ["O", 0.9386, 0.0544, 0.4093], ["O", 0.073, 0.9002, 0.3173], ["O", 0.2377, 0.7772, 0.8614], ["O", 0.0274, 0.2729, 0.5212], ["O", 0.4126, 0.5547, 0.8932], ["O", 0.2741, 0.9008, 0.4442], ["O", 0.9942, 0.5205, 0.7667], ["O", 0.2938, 0.1954, 0.0731], ["O", 0.0813, 0.1504, 0.07], ["Nb", 0.3826, 0.6861, 0.2258], ["Nb", 0.1042, 0.469, 0.9016], ["Nb", 0.9827, 0.1884, 0.941], ["O", 0.8043, 0.4197, 0.643], ["O", 0.2099, 0.1872, 0.6387], ["O", 0.2005, 0.4353, 0.7684], ["O", 0.196, 0.2045, 0.3726], ["O", 0.8562, 0.87, 0.7739], ["O", 0.6464, 0.7643, 0.5414], ["O", 0.8114, 0.195, 0.6204], ["Nb", 0.1681, 0.8779, 0.9528], ["Nb", 0.7183, 0.7824, 0.1474], ["O", 0.3478, 0.546, 0.4869], ["O", 0.9084, 0.4684, 0.2875], ["Nb", 0.3882, 0.413, 0.2267], ["O", 0.3957, 0.2894, 0.8965], ["Ta", 0.4508, 0.9274, 0.0918], ["O", 0.0665, 0.6179, 0.3159], ["O", 0.8282, 0.7313, 0.9465], ["O", 0.0327, 0.5827, 0.9927], ["O", 0.244, 0.4616, 0.9736], ["O", 0.811, 0.6716, 0.6749]]}, "run_times": ["r²SCAN and HSE06 on the channel's crystal in our DFT code (8 atoms): 8 s on 16 vCPUs (Intel Xeon).", "melt and quench of the insulator on the channel with PET-MAD, 10 runs (271 atoms): 1,265 to 3,935 s each on 16 vCPUs (AMD EPYC).", "r²SCAN relaxation of the stack in our DFT code, 10 runs (367 atoms): 213 to 912 s each on 16 vCPUs (AMD EPYC, Intel Xeon).", "melt, quench and vibrations of the glass with PET-MAD, on its energy's gradient, 6 runs (105 atoms): 2,993 to 3,252 s each on 4 vCPUs (AMD EPYC).", "r²SCAN relaxation of the glass in our DFT code, 6 runs (105 atoms): 166 to 667 s each on 16 vCPUs (AMD EPYC, Intel Xeon).", "levels of the glass in our DFT code, once with HSE06 and twice with dielectric-dependent PBE0, 6 runs (105 atoms): 359 to 580 s each on 16 vCPUs (AMD EPYC, Intel Xeon)."]}